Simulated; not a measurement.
{"step": "Ti(CH3)Cl3* → TiCl3* + CH3*", "covered_by": "H*, 24 in the cell, or 17.6 a nm²", "face": "C54-TiSi₂(111)", "about": "Part of a network of reactions for the thermal atomic layer deposition of TiSi2 on itself. The slab was cut from the crystal at rev-vdW-DF2's lattice (a = 4.805, b = 8.267, c = 8.541 Å), and is 6.9 Å thick, with its lowest 42% of atoms held and Si outermost. In rev-vdW-DF2 it had the lowest surface energy of 26 endings of 9 low-index faces that aren't polar, each in its smallest cell, at chemical potentials midway between those of the film's equilibria with its two neighbouring solids. In rev-vdW-DF2's tests of this slab with Cl, CO and an adatom, a finer k-mesh than the energies' moved an energy of adsorption by up to 0.01 eV (1.1%), a wider cell (where the site was the same) by 0.006 eV (0.5%), and more held layers by 0.04 eV (3.5%), where the percentages are of those energies' mean size. The film is taken to be this form of the crystal, though it may grow in another, or be amorphous.", "method": "Plane-wave PAW DFT in our DFT code. rev-vdW-DF2 made the structures and vibrations, from starts that learned potentials proposed, and r²SCAN+rVV10, optB88-vdW and RPBE are single points on those structures. optB88-vdW is close kin to rev-vdW-DF2, so their agreement shows little. RPBE has no dispersion, so it binds large fragments too weakly, to the slab and to each other. A star marks what is adsorbed. Energies are electronic, with no zero-point energy unless they say so. PET-MAD ran with D3 dispersion. The slab is Ti24Si48, with its lowest 30 atoms held, in a cell of 1.36 nm² by 27.5 Å, with a dipole correction. Its k-mesh is 2×2 shifted for structures and 3×3 for energies, which are extrapolated from a Gaussian smearing of 0.2 eV. Each energy had a search for lower electronic states. rev-vdW-DF2's also tested for a magnet, and the other methods have spin only where it found one. In a bond or a structure the slab's atoms are marked (s) and the layer's (l), and z is from the slab's highest atom under the layer alone. Atoms count as bonded within 1.22 times the sum of their covalent radii plus 0.1 Å, and hollows of different stacking aren't told apart. Wavenumbers are with the slab held still, so by the reduced mass the stretch of a bond to one of its atoms is too low, by up to about half where that atom is much the lighter. The layer is held still too, so the stretch of a heavy atom's bond to one of its light atoms can be several times too low. The layer's copies are spectators, and whatever the equation names is added to them. Every structure has that same count, which stay whole on the slab but are arranged anew, and its energy is taken against the layer alone, as its own search arranged it, which needn't be the lowest way. What is added can squeeze the spectators into the rest of a small cell, which can cost more than on a wide face at this coverage. Only a metal atom that is added, bare or in a complex, may bond to spectators, and not if one of its ligands is their like. Any other bond to one counts as another species, and so as another step. Whether such a layer would form, or last at a process's temperature, isn't tested here. Each reactant and product is at its lowest found, in a cell of its own with the whole layer. But Ti(CH3)Cl3* was sought by landing the free molecule, so a lower form may lie behind a barrier. A path may pass through such a form, and the values still count from the given one.", "the_layer_alone_in_rev-vdW-DF2": {"copies_by_their_bonds": {"H to 1 Si and 1 Ti": 13, "H to 1 Si": 8, "H to 2 Ti": 2, "H to 1 Si and 2 Ti": 1}, "it_rebuilds_the_face": "It moves atoms of the slab by up to about 1.5 Å."}, "search": "The learned potential PET-MAD began 18 scans and 40 guesses with the bonds half made, tried tops in 80 further arrangements of the spectators, and refined the lowest. Another search began from a low pose of Ti(CH3)Cl3* that DFT had relaxed, and DFT also tried pulling that apart. DFT tried only the lowest few paths, and a lower one may exist. Moves between sites, of the spectators too, are taken to be faster than the step.", "known_errors": ["Against 15 barriers of small molecules on Ru, Rh, Ir and NiAl, derived from measurements (three are those of functionals that match molecular beams, one of them RPBE), the mean absolute error was 0.41 eV (46% of the mean size) in rev-vdW-DF2, 0.50 (55%) in r²SCAN+rVV10, 0.35 (39%) in optB88-vdW and 0.16 (18%) in RPBE. On average rev-vdW-DF2 put the 7 from the gas 0.56 eV (77%) too low, the 5 splittings on the surface 0.29 eV (31%) too low and the 3 recombinations 0.28 eV (22%) too high. In rev-vdW-DF2, 29 differences between them of over 0.2 eV (0.87 on average) were 58% off, and 86% had the right sign. So rev-vdW-DF2 missed our pass mark (0.2 eV and 25%, with differences under 50% off and 85% right in sign). RPBE met it. Trends between faces are barely tested. No measured case had a halogen, a precursor or a large ligand, or was on Mo or a silicide.", "In all 26 whole reactions that were checked against tabulated enthalpies (of metal halides, carbonyls and RuO₄), all four methods put the way from the gaseous precursor to the film too far uphill, by a mean 1.6 to 1.9 eV a molecule (47% to 57% of the mean size). Their spread doesn't show this error, and how it's shared among the steps is unknown.", "That check is of clean faces. Among spectators only two values were checked, water's binding among O on Ru and CO's barrier to burning among O on Rh (with 0.44 of a layer, against the measured 0.5), and the mean absolute error was 0.18 eV (20% of the mean size) in rev-vdW-DF2, 0.33 (37%) in r²SCAN+rVV10, 0.18 (21%) in optB88-vdW and 0.27 (30%) in RPBE. These are too few for a pass.", "A lower arrangement may exist. A fragment that is no step's reactant has seldom had such a start.", "Of 161 random states and tops on covered faces, a search twice as long from another seed found one lower by over 0.1 eV for 29 (18%), by 1.12 eV at most, and only a higher one for 25. It found one for 1 of the 2 that had none.", "In 14 random cases with no spin in the narrower cells, VASP's r²SCAN+rVV10 gave the saddles' heights over their two ends within 0.008 eV of this program's on average (1.0% of their mean size), and 0.04 eV at worst."], "outcome": "On the lowest proposed path DFT couldn't converge this step's saddle, so the barrier is only an estimate, which may be too high or too low. The top is no stationary point: DFT relaxed it with its reacting coordinates held where PET-MAD's path was highest, and with springs on any other bond within the adsorbate that was about to part. ", "top_above_the_reactants_eV": {"clean": {"rev-vdW-DF2": 0.16, "r²SCAN+rVV10": 0.15, "optB88-vdW": 0.2, "RPBE": 0.42}}, "top_above_the_free_molecule_eV": {"clean": {"rev-vdW-DF2": -0.95, "r²SCAN+rVV10": -0.93, "optB88-vdW": -0.94, "RPBE": 0.51}}, "entrance": {"about": "A rough estimate of what it costs to get through the layer. PET-MAD pressed the molecule through the layer onto the slab and lifted it off in several ways, and DFT relaxed only the highest point of the lowest one or two, with the height of its centre held and springs that keep its bonds from stretching far, which can raise it. A point whose layer then moved by over 0.8 Å is passed over, so the easiest way in may be lower. It lay 2.9 Å from the slab. That is no saddle, it includes any rearranging of the layer, and the factor has no entropy. In rev-vdW-DF2 it takes 0.6 eV/Å to hold it there, so it's on a steep slope, and the top lies elsewhere. The layer moved by up to 0.3 Å in that relaxation, so a point further in may lie higher.", "above_the_free_molecule_eV": {"rev-vdW-DF2": 0.16, "r²SCAN+rVV10": 0.11, "optB88-vdW": 0.09, "RPBE": 1.51, "range": "1.42 eV, 304% of their mean size (0.07 eV without RPBE)", "signs": "agree"}, "°C": [200, 300, 400], "log10_Boltzmann_factor": {"rev-vdW-DF2": [-1.7, -1.4, -1.2], "r²SCAN+rVV10": [-1.2, -1.0, -0.8], "optB88-vdW": [-0.9, -0.8, -0.7], "RPBE": [-16.1, -13.3, -11.3], "range": [15.2, 12.5, 10.6], "range_without_RPBE": [0.8, 0.6, 0.5]}}, "in_rev-vdW-DF2": {"apart": {"Ti(CH3)Cl3*": "Ti to 2 Si and 3 Ti; C to 1 Si; Cl to 1 Ti (×2); Ti to a spectator's H"}, "at_the_top": {"bonds_to_the_slab_Å": {"Ti1–Si(s)": [2.51, 2.92], "Ti1–Ti(s)": [3.35, 3.42], "C2–Si(s)": [1.93], "Cl8–Ti(s)": [2.69]}, "own_bonds_Å": {"C2–H3": 1.11, "C2–H4": 1.1, "C2–H5": 1.1, "Ti1–Cl6": 2.25, "Ti1–Cl7": 2.27, "Ti1–Cl8": 2.33}, "bader_charge_e": -0.75, "bader_charges_e": {"Ti1": 1.6, "C2": -0.69, "H3": -0.01, "H4": 0.04, "H5": 0.05, "Cl6": -0.54, "Cl7": -0.58, "Cl8": -0.63}, "work_function_eV": {"the_layer_alone": 4.68, "with_it": 5.0}, "to_the_nearest_spectators_Å": ["Ti1–H(l) 2.11", "H3–H(l) 1.77", "H3–H(l) 2.55"]}}, "notes": ["In RPBE the reactant lies above the free molecule at this structure, so barriers and rates from that state mean little there."], "doubts": ["Some of these results are doubtful; see the notes after them."], "notes_on_the_results": {"doubts": ["Ti(CH3)Cl3*, with the layer, moves an atom of the slab by about 2.05 Å, so it doesn't simply lie on the face as that was cut.", "On PET-MAD 21 of 112 starts of Ti(CH3)Cl3* broke up, so it may split where it reaches the slab, as most of those starts put it in a ready hole in the layer. Its state is only the lowest that stayed whole.", "In rev-vdW-DF2 1 of 5 starts of Ti(CH3)Cl3* on the clean face didn't stay as they were. The lowest of those became TiCl3* + CH3*, 0.35 eV below the given state, which may be short-lived.", "The top, with the layer, moves an atom of the slab by about 2.02 Å, so it doesn't simply lie on the face as that was cut.", "The clean face's top moves an atom of the slab by 0.83 Å, so it doesn't simply lie on the face as that was cut."]}, "run_times": ["a search for a fragment's layers with the learned potential PET-MAD (104 atoms): 2,263 s on 16 vCPUs (AMD EPYC).", "anneals by molecular dynamics, and relaxations with a learned potential, and not DFT (96 atoms): 98 s on one shared H100.", "relaxations with a learned potential, and not DFT (96 atoms): 1 s on one shared H100.", "rev-vdW-DF2 relaxation of a slab in our DFT code, 5 runs (96 atoms): 48 to 74 s each on 16 vCPUs (AMD EPYC).", "rev-vdW-DF2 single point on a slab in our DFT code, with a search for lower electronic states, 4 runs (96 to 104 atoms): 50 to 560 s each on 16 vCPUs (AMD EPYC, Intel Xeon).", "a search for a fragment's poses with the learned potential PET-MAD (80 atoms): 758 s on 16 vCPUs (AMD EPYC).", "a search for a step's saddles with the learned potential PET-MAD, 3 runs (80 to 104 atoms): 1,007 to 5,347 s each on 16 vCPUs (AMD EPYC, Intel Xeon).", "a search for a fragment's poses among spectators with the learned potential PET-MAD (104 atoms): 2,339 s on 16 vCPUs (Intel Xeon).", "rev-vdW-DF2 search for a saddle and its ends in our DFT code, with the learned potential PET-MAD choosing the steps, 3 runs (104 atoms): 692 to 3,541 s each on 16 vCPUs (AMD EPYC, Intel Xeon).", "r²SCAN+rVV10 single point on a slab in our DFT code, with a search for lower electronic states, 2 runs (96 to 104 atoms): 161 to 169 s each on 16 vCPUs (AMD EPYC, Intel Xeon).", "optB88-vdW single point on a slab in our DFT code, with a search for lower electronic states, 2 runs (96 to 104 atoms): 37 to 52 s each on 16 vCPUs (AMD EPYC).", "RPBE single point on a slab in our DFT code, with a search for lower electronic states, 2 runs (96 to 104 atoms): 35 to 100 s each on 16 vCPUs (AMD EPYC, Intel Xeon).", "rev-vdW-DF2 force constants of an adsorbate by finite differences in our DFT code, 2 runs (104 atoms): 311 to 346 s each on 16 vCPUs (AMD EPYC)."]}